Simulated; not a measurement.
{"formula": "RhGeTe3", "space_group": "R-3", "property": "lattice thermal conductivity", "of": {"temperature_K": 300}, "method": {"name": "the phonons' Boltzmann equation with three-phonon, four-phonon and isotope scattering, and wave-like tunnelling between branches, on forces from r²SCAN+rVV10", "program": "The DFT code, phono3py 4.13 and FourPhonon 1.3, with our own scripts for the force constants", "known_error": "In our test of r²SCAN+rVV10 near 300 K on 14 crystals of layers or chains, and none of molecules, it was typically a factor of 1.4 from the measured value, and mostly too high."}, "notes": ["The conductivity is a mean over directions, for the perfect lattice as it is at 0 K, whether or not that survives to this temperature.", "The force constants were fitted to the forces in 142 randomly displaced supercells, with Born charges found by perturbation theory with r²SCAN.", "Across weak bonds the value is the least sure: in three layered crystals, other random supercells moved it by 11 to 24%, and the ratio of the best direction to the worst by up to 37%.", "The strongest bonds set the cubic forces' share, which says little of a loosely held atom.", "The carriers' medians are weighted by the heat that each mode carries, and that of the free path needn't be the product of the other two. These medians follow whichever modes still carry the heat, so more scattering can raise them.", "The carriers' speed along a direction is only its part that way, and the figures that name no direction are of the mean.", "Branches are counted from the lowest at each wavevector.", "The phonons' mesh has 1,089 wavevectors, and a listed mode's share of the heat is that of all its equivalent wavevectors together. The modes nearest Γ also stand for the longer waves that the mesh misses, so their shares, and those of the lowest frequencies, depend on the mesh.", "Tunnelling between branches is in the conductivity, and is left out of the shares of the heat and of the medians.", "The grains' walls are taken to scatter every phonon. The values by axis within one grain include tunnelling.", "The crystal is taken as perfectly ordered, and any mixing of its elements on one kind of site, as in a solid solution, would usually lower the conductivity, and greatly if their masses differ widely.", "Wavevectors q are in the reciprocal axes of the conventional cell.", "The values leave out spin–orbit coupling.", "The remaining notes are on the crystal's structure and ground state.", "With spin–orbit coupling a gap in r²SCAN+rVV10 is usually too narrow, so it needn't be nearer the real one than the gap without."], "caution": "The crystal's structure or ground state is in some doubt; see the notes after the results.", "values": {"conductivity_W_per_m_K": 12, "conductivity_by_axis_W_per_m_K": {"a": 17, "b": 17, "c": 1.6}, "isotopically_pure_conductivity_W_per_m_K": 12, "conductivity_in_100_nm_grains_W_per_m_K": 4.6, "conductivity_by_axis_within_one_100_nm_grain_W_per_m_K": {"a": 6.6, "b": 6.6, "c": 0.6}, "frequency_below_which_heat_is_carried_in_100_nm_grains_cm-1": {"50%": 43, "90%": 83}, "percent_of_heat_by_the_lowest_three_branches_in_100_nm_grains": 69, "lattice_thermal_diffusivity_mm2_per_s": 8.1, "isochoric_heat_capacity_MJ_per_m3_K": 1.48, "heat_carriers": {"median_free_path_nm": 180, "median_speed_km_per_s": 2.3, "median_lifetime_ps": 78, "percent_of_heat_capacity_that_carries_half_the_heat": 0.96}, "heat_carriers_along_the_best_direction": {"median_speed_km_per_s": 1.9, "median_lifetime_ps": 74, "percent_of_heat_capacity_that_carries_half_the_heat": 0.63}, "heat_carriers_along_the_worst_direction": {"median_speed_km_per_s": 1.1, "median_lifetime_ps": 130, "percent_of_heat_capacity_that_carries_half_the_heat": 0.12}, "frequency_below_which_heat_is_carried_cm-1": {"50%": 32, "90%": 68}, "percent_of_heat_by_frequency_cm-1": {"0 to 20": 15, "20 to 30": 32, "30 to 40": 20, "40 to 50": 11, "50 to 60": 8, "60 to 70": 5, "70 to 80": 4, "over 80": 5}, "percent_of_heat_by_branch": {"1": 18, "2": 32, "3": 35, "4": 3, "5": 4, "6": 4, "7 to 30": 4}, "modes_that_carry_the_most_heat": [{"branch": 3, "at": "q = (1/11, 0, 0)", "equivalent_wavevectors": 6, "frequency_cm-1": 21, "speed_km_per_s": 4.1, "lifetime_ps": 360, "percent_of_heat": 7.9}, {"branch": 3, "at": "q = (1/11, 0, 1/3)", "equivalent_wavevectors": 6, "frequency_cm-1": 23, "speed_km_per_s": 3.8, "lifetime_ps": 220, "percent_of_heat": 4.0}, {"branch": 3, "at": "q = (0, 1/11, 1/3)", "equivalent_wavevectors": 6, "frequency_cm-1": 23, "speed_km_per_s": 3.8, "lifetime_ps": 180, "percent_of_heat": 3.3}, {"branch": 2, "at": "q = (1/11, 0, 0)", "equivalent_wavevectors": 6, "frequency_cm-1": 13, "speed_km_per_s": 2.5, "lifetime_ps": 350, "percent_of_heat": 2.9}, {"branch": 2, "at": "q = (0, 1/11, 1/3)", "equivalent_wavevectors": 6, "frequency_cm-1": 14, "speed_km_per_s": 2.5, "lifetime_ps": 310, "percent_of_heat": 2.3}, {"branch": 2, "at": "q = (1/11, 0, 1/3)", "equivalent_wavevectors": 6, "frequency_cm-1": 14, "speed_km_per_s": 2.4, "lifetime_ps": 240, "percent_of_heat": 1.7}, {"branch": 3, "at": "q = (1/11, 1/11, 0)", "equivalent_wavevectors": 6, "frequency_cm-1": 37, "speed_km_per_s": 3.9, "lifetime_ps": 97, "percent_of_heat": 1.6}, {"branch": 3, "at": "q = (2/11, −1/11, 1/3)", "equivalent_wavevectors": 6, "frequency_cm-1": 36, "speed_km_per_s": 3.8, "lifetime_ps": 100, "percent_of_heat": 1.5}], "heat_capacity_weighted_anharmonic_linewidth_percent_of_frequency": 0.79, "cubic_forces_at_classical_thermal_displacements_percent_of_harmonic": 16, "four_phonon_percent_of_heat_carrying_phonons_scattering": 6, "tunnelling_percent_of_conductivity": 1}, "structure": {"cell": {"a": 6.815, "c": 19.986}, "sites": [["Rh", "6c", 0, 0, 0.1652], ["Ge", "6c", 0, 0, 0.4403], ["Te", "18f", 0.0042, 0.3801, 0.4192]], "relaxed_in": "r²SCAN+rVV10", "starting_structure": "a calculated one from the Alexandria database"}, "ground_state": {"method": "r²SCAN+rVV10", "program": "dft", "energy_above_hull_meV_per_atom": 26, "magnetic_order": "none"}, "notes_on_the_results": {"notes": ["The conductivity would be 9% higher without four-phonon scattering, and 8% lower in the relaxation-time approximation.", "Our own correction for the longest sound waves, which phono3py's mesh samples poorly, gives 11% of the conductivity.", "By the fitted force constants, the lowest optical mode at Γ is 56 cm⁻¹, with 65% of its kinetic energy on Ge and 30% on Te; and the lowest mode of the waves that double the cell, at q = (0, 0, 3/2), is 18 cm⁻¹, moving the atoms mostly perpendicular to c, with 68% of its kinetic energy on Te, 19% on Rh and 13% on Ge. Under 40 cm⁻¹ the fit can be off by tens of cm⁻¹, and can hide a weak instability. A mode can be low because its atoms are heavy, so these shares needn't show which atom is held most loosely.", "A separate calculation of its harmonic spectrum, by frozen waves, found no imaginary mode at its own wavevectors.", "The remaining notes are on the crystal's structure and ground state.", "In r²SCAN+rVV10, a gap as narrow as this crystal's is often half the real one, or less."]}, "run_times": {"this_property": ["Drawing of randomly displaced supercells: 2 s on 4 vCPUs (AMD EPYC).", "r²SCAN+rVV10 single point, 146 runs: from 10 s (30 atoms, 24 k-points) to 2.1 min (50 atoms, 24 k-points) on 16 vCPUs, summing to 58 min.", "r²SCAN DFPT permittivity and Born charges with their ground state (10 atoms, 196 k-points, further k-points of its own for the field's response): 78 s on 16 vCPUs (AMD EPYC).", "phono3py and FourPhonon, phonon Boltzmann transport with three-phonon scattering and randomly sampled four-phonon processes, after a fit of force constants to given forces (10 atoms, 1,089 three-phonon q-points): 3.4 min on 16 vCPUs (Intel Xeon).", "Together these used 17 vCPU-hours."]}}